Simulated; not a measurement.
{"formula": "V4SiC2As", "space_group": "P-6m2", "property": "Bader charges", "method": {"name": "r²SCAN, with Bader's analysis of the density", "program": "our DFT code", "known_error": "In our tests on over 100 crystals, our DFT code's and VASP's mean charges of an element differed by 0.01 e in the median, and by about 0.3 e at most, in perchlorates, where our DFT code's match a calculation with all the electrons."}, "notes": ["Sites are numbered by element in the order of the structure's list, and are given only where an element's atoms differ by 0.05 e or more.", "A Bader charge is not an oxidation state: in a salt it's usually smaller, and in an alloy it also counts how the atoms share the space.", "Our own script averages the atoms' charges, and gives any maximum of the density on a bond between two like atoms of a non-metal or metalloid to those atoms.", "Electrons between the atoms, as in an electride, count as an atom's unless the density has a maximum there."], "values": {"mean_charges_e": {"V": 1.3, "Si": -0.78, "C": -1.75, "As": -0.92}, "charges_of_unlike_sites_e": {"V1": 1.34, "V2": 1.26}, "mean_basin_volumes_Å3": {"V": 8.7, "Si": 17.4, "C": 10.9, "As": 18.0}}, "structure": {"cell": {"a": 3.035, "c": 11.542}, "sites": [["V", "2g", 0, 0, 0.3429], ["V", "2h", "1/3", "2/3", 0.1582], ["Si", "1a", 0, 0, 0], ["C", "2i", "2/3", "1/3", 0.2506], ["As", "1d", "1/3", "2/3", 0.5]], "relaxed_in": "r²SCAN", "starting_structure": "a calculated one from the Open Quantum Materials Database"}, "ground_state": {"method": "r²SCAN", "program": "our DFT code", "energy_above_hull_meV_per_atom": 54, "magnetic_order": "none"}, "run_times": {"this_property": ["Our DFT code, r²SCAN single point with Bader charges (8 atoms, 1,280 k-points): 16 s on 4 vCPUs (AMD EPYC)."]}}